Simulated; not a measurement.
{"formula": "MgV2Co3Sb3", "space_group": "Cc", "property": "Bader charges", "method": {"name": "r²SCAN, with Bader's analysis of the density", "program": "our DFT code", "known_error": "In our tests on over 100 crystals, our DFT code's and VASP's mean charges of an element differed by 0.01 e in the median, and by about 0.3 e at most, in perchlorates, where our DFT code's match a calculation with all the electrons."}, "notes": ["Sites are numbered by element in the order of the structure's list, and are given only where an element's atoms differ by 0.05 e or more.", "A Bader charge is not an oxidation state: in a salt it's usually smaller, and in an alloy it also counts how the atoms share the space.", "Our own script averages the atoms' charges, and gives any maximum of the density on a bond between two like atoms of a non-metal or metalloid to those atoms.", "The values leave out spin–orbit coupling."], "caution": "The crystal's structure or ground state is in some doubt; see the notes after the results.", "values": {"mean_charges_e": {"Mg": 1.61, "V": 1.08, "Co": -0.84, "Sb": -0.41}, "charges_of_unlike_sites_e": {"Co1": -0.82, "Co2": -0.82, "Co3": -0.88, "Sb1": -0.38, "Sb2": -0.41, "Sb3": -0.44}, "mean_basin_volumes_Å3": {"Mg": 5.5, "V": 11.3, "Co": 15.4, "Sb": 24.4}}, "structure": {"cell": {"a": 7.123, "b": 12.322, "c": 7.137, "beta": 109.56}, "sites": [["Mg", "4a", 0, 0.0841, 0], ["V", "4a", 0.0009, 0.2497, 0.4914], ["V", "4a", 0.4909, 0.0842, 0.4917], ["Co", "4a", 0.1033, 0.416, 0.3605], ["Co", "4a", 0.1278, 0.2599, 0.8604], ["Co", "4a", 0.1396, 0.0962, 0.3879], ["Sb", "4a", 0.2414, 0.0825, 0.7526], ["Sb", "4a", 0.2505, 0.2542, 0.2382], ["Sb", "4a", 0.2506, 0.4207, 0.7409]], "relaxed_in": "r²SCAN", "starting_structure": "a calculated one from the Open Quantum Materials Database"}, "ground_state": {"method": "r²SCAN", "program": "our DFT code", "energy_above_hull_meV_per_atom": 0, "magnetic_order": "none"}, "notes_on_the_results": {"notes": ["The remaining notes are on the crystal's structure and ground state.", "Without spin–orbit coupling, a narrow gap in r²SCAN of a compound of Sb, Te, Hg or Tl can be too wide as well as too narrow."]}, "run_times": {"this_property": ["Our DFT code, r²SCAN single point with Bader charges (18 atoms, 135 k-points): 53 s on 16 vCPUs (AMD EPYC)."]}}